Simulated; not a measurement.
{"formula": "GaPSe4", "space_group": "C2/c", "property": "orbital make-up of the electronic states", "method": {"name": "r²SCAN+rVV10, with Löwdin's projections of the states", "program": "our DFT code", "known_error": "In our tests on 61 crystals, our DFT code and VASP agreed within 0.05 eV on a centre and 1 point on a share nine times in ten, but another choice of orbitals often changes a share by 10 to 60% of itself, and typically moves a centre by 0.1 eV, or by 0.3 for an early metal's d and 0.7 for a metal's p."}, "notes": ["Our DFT code projects the states on free atoms' orbitals, made orthogonal by Löwdin's method, and our own script averages over energy, so counts and shares are approximate.", "A shell's centre is the mean energy of the middle 80% of its filled states, over all its element's atoms, and its marks are the means around their 10% and 90% points. Its count includes its share of the bonds, so a formally empty shell has one too.", "Energies are from the valence-band top, and states are counted down to −17 eV. A shell may have gaps between its marks, so its centre is a mean and needn't be a level. Weight in a distant band can pull a mark far out, and the centre too.", "The shares of the highest filled and the lowest empty state are means over any states that are degenerate with them. Those within 0.3 eV can differ, since a flatter band nearby can outweigh that state.", "The rest of the states lies in shells that aren't named, such as most elements' outer s, or in no orbital, as between the atoms.", "These states are calculated without spin–orbit coupling, which would split Se 4p.", "The remaining notes are on the crystal's structure and ground state.", "The gap in r²SCAN+rVV10 is typically 20 to 30% too narrow, by our tests."], "values": {"filled_shells": {"Ga 4s": {"electrons_per_atom": 1.0, "centre_eV": -6.9, "lower_mark_eV": -14.0, "upper_mark_eV": -4.4}, "Ga 4p": {"electrons_per_atom": 1.7, "centre_eV": null, "lower_mark_eV": null, "upper_mark_eV": -1.5}, "P 3p": {"electrons_per_atom": 2.9, "centre_eV": null, "lower_mark_eV": null, "upper_mark_eV": -3.6}, "Se 4p": {"electrons_per_atom": 4.3, "centre_eV": -2.27, "lower_mark_eV": -5.8, "upper_mark_eV": -0.4}}, "shares_within_0.3_eV_of_the_valence_band_top_percent": {"Se 4p": 97, "Ga 4p": 1, "the rest": 2}, "shares_within_0.3_eV_of_the_conduction_band_bottom_percent": {"Se 4p": 62, "Ga 4s": 10, "P 3p": 1, "Ga 4p": 1, "the rest": 25}, "shares_of_the_highest_filled_state_percent": {"Se 4p": 99, "the rest": 1}, "shares_of_the_lowest_empty_state_percent": {"Se 4p": 63, "Ga 4s": 12, "the rest": 25}}, "structure": {"cell": {"a": 11.02, "b": 6.049, "c": 11.066, "beta": 114.91}, "sites": [["Ga", "4e", 0, 0.0684, 0.25], ["P", "4e", 0, 0.5678, 0.25], ["Se", "8f", 0.0463, 0.2049, 0.9222], ["Se", "8f", 0.1731, 0.3423, 0.2954]], "relaxed_in": "r²SCAN+rVV10", "starting_structure": "a calculated one from the Open Quantum Materials Database"}, "ground_state": {"method": "r²SCAN+rVV10", "program": "our DFT code", "energy_above_hull_meV_per_atom": 36, "magnetic_order": "none"}, "notes_on_the_results": {"notes": ["Part of Ga 4p lies far down, among the s bands, which pull its lower mark down to −14.1 eV, and can pull its centre too, which comes out at −5.67 eV, so neither is given as a value.", "Part of P 3p lies far down, among the s bands, which pull its lower mark down to −13.0 eV, and can pull its centre too, which comes out at −6.33 eV, so neither is given as a value.", "The remaining notes are on the crystal's structure and ground state.", "The crystal's relaxation began in space group P-1 with 12 atoms in the primitive cell, and ended within 0.03 Å of the higher symmetry of space group C2/c.", "The crystal lies 36 meV per atom above another structure of this formula, one built by analogy with a form of GaPS₄, in space group P2_1/c."]}, "run_times": {"this_property": ["Our DFT code, r²SCAN+rVV10 single point with density of states (12 atoms, 75 k-points, 660-point k-mesh for the density of states): 40 s on 16 vCPUs (AMD EPYC)."]}}